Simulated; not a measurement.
{"formula": "LiTl2SrBr5", "space_group": "Cmc2_1", "property": "refractive index and optical absorption", "method": {"name": "r²SCAN with spin–orbit coupling, by independent particles, with the shift that would give HSE06's gap without the coupling, and without excitons, local fields or phonons", "program": "dft", "known_error": "In our tests it missed 15 measured gaps of compounds of Tl, Pb or Bi by 0.4 eV on average, mostly too low, and eight refractive indices were 4% too high."}, "notes": ["Each transition is smeared by 0.1 eV, which limits how well an onset is placed.", "In our tests on five halides of Tl or Pb, HSE06's gap with the coupling was 0.4 to 1.0 eV narrower than the measured one.", "The remaining notes are on the crystal's structure and ground state.", "Without spin–orbit coupling, the gap in r²SCAN+rVV10 of a halide of Tl or Pb is typically about 10% too narrow.", "With spin–orbit coupling a gap in r²SCAN+rVV10 is usually too narrow, so it needn't be nearer the real one than the gap without."], "structure": {"cell": {"a": 4.495, "b": 18.766, "c": 13.443}, "sites": [["Li", "4a", 0, 0.0448, 0], ["Tl", "4a", 0, 0.3764, 0.0995], ["Tl", "4a", 0, 0.3974, 0.7453], ["Sr", "4a", 0, 0.2992, 0.4041], ["Br", "4a", 0, 0.0095, 0.6661], ["Br", "4a", 0, 0.1398, 0.4198], ["Br", "4a", 0, 0.1827, 0.0557], ["Br", "4a", 0, 0.2113, 0.7539], ["Br", "4a", 0, 0.4619, 0.4124]], "relaxed_in": "r²SCAN+rVV10", "starting_structure": "a calculated one from the Alexandria database"}, "values": {"refractive_index_at_long_wavelengths": 2.01, "electronic_permittivity": 4.04, "refractive_index_at_589_nm": 2.09, "refractive_index_at_589_nm_by_polarisation": {"along a": 2.14, "along b": 2.08, "along c": 2.06}, "birefringence_at_long_wavelengths": 0.064, "birefringence_at_589_nm": 0.077, "abbe_number": 16, "onset_of_direct_absorption_at_1_per_μm_eV": 3.6, "onset_above_band_gap_eV": 0.1, "onset_of_direct_absorption_at_10_per_μm_eV": 4.02, "direct_absorption_at_589_nm_per_μm": 0, "efficiency_of_an_ideal_solar_cell_0.5_μm_thick_by_direct_absorption_percent": 0.9}, "ground_state": {"method": "r²SCAN+rVV10", "program": "dft", "energy_above_hull_meV_per_atom": 25, "magnetic_order": "none"}, "notes_on_the_results": {"notes": ["Every transition is moved up by 0.37 eV, which without the coupling would make the least direct gap 3.85 eV, as in HSE06. The coupling narrows r²SCAN's least direct gap by 0.32 eV, to 3.16 eV, which the shift makes 3.52 eV. It narrows r²SCAN's band gap by 0.32 eV, and the same change turns the 3.82 eV in HSE06 into 3.50 eV.", "Some polarisation reaches 1 per μm at 3.54 eV, and at 3.69 eV all of them do, a spread of 0.15 eV. By axis, it is first reached at 3.61 eV along a, 3.69 eV along b and 3.54 eV along c.", "Up to 11 eV, the mean ε₂, smoothed by 0.1 eV, has peaks of 5.1 at 5.9 eV and 3.9 at 9.8 eV.", "Without the coupling, by the same functional and shift, absorption would reach 1 per μm at 4.00 eV, which is 0.18 eV above its band gap of 3.82 eV; the spread between polarisations would be 0.35 eV; the index at 589 nm would be 2.06; the Abbe number would be 19.6; a film's efficiency would be 0.1%."]}, "run_times": {"this_property": ["r²SCAN single point, 2 runs (18 atoms): 22 s (20 k-points) and 46 s (80 k-points) on 4 vCPUs (Intel Xeon).", "r²SCAN single point with band energies (18 atoms, 20 k-points, bands at 54 k-points): 12 s on 16 vCPUs (AMD EPYC).", "r²SCAN single point with band energies (18 atoms, 20 k-points, bands at 10 k-points): 31 s on 4 vCPUs (Intel Xeon).", "HSE06 single point with band energies (18 atoms, 10 k-points, bands at 5 k-points): 25 s on 16 vCPUs (Intel Xeon).", "r²SCAN+SOC single point with band energies (18 atoms, 20 k-points, with a search for the band edges over many further k-points): 20 s on 16 vCPUs (AMD EPYC).", "r²SCAN+SOC single point with independent-particle optics (18 atoms, 24 k-points, 648-point k-mesh for the optics, 366 bands): 27 min on 16 vCPUs (Intel Xeon).", "r²SCAN single point with independent-particle optics (18 atoms, 24 k-points, 648-point k-mesh for the optics, 183 bands): 3.9 min on 16 vCPUs (Intel Xeon).", "r²SCAN single point with independent-particle optics (18 atoms, 40 k-points, 20-point k-mesh for the optics, 183 bands, k·p interpolation between the k-points): 4.1 min on 4 vCPUs (Intel Xeon).", "Together these used 8.8 vCPU-hours."]}}